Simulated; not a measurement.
{"formula": "RbLiNpCl6", "space_group": "P-31c", "property": "a calculation that gave no result", "of": {"calculation": "the phonons' Boltzmann equation", "settings": {"functional": "r2SCAN", "temperature": 300, "grain": 100}}, "method": {"name": "the phonons' Boltzmann equation, for the crystal as relaxed in r²SCAN+rVV10", "program": "dft"}, "notes": ["The remaining notes are on the crystal's structure and ground state.", "A partly filled 5f shell has several states in r²SCAN, and a calculation can end in one that is up to 0.1 eV per atom above the lowest, with another gap and another ranking of the magnetic orders.", "The ground state's moments on neptunium are the spins alone, without the orbital moments that spin–orbit coupling brings. The real moments on neptunium, and their order, may be quite different, or they may vanish.", "r²SCAN puts the filled 5f levels of neptunium too high and the empty ones too low, so the real gap may be much wider than r²SCAN's, as it was by 1.5 to 2 eV in our tests of three dioxides.", "With spin–orbit coupling a gap in r²SCAN+rVV10 is usually too narrow, so it needn't be nearer the real one than the gap without.", "r²SCAN+rVV10 can choose the wrong magnetic order, or give one to a crystal that really has none."], "caution": "The crystal's structure or ground state is in some doubt; see the notes after the results.", "structure": {"cell": {"a": 6.672, "c": 14.42}, "sites": [["Rb", "2b", 0, 0, 0], ["Li", "2c", "1/3", "2/3", 0.25], ["Np", "2d", "2/3", "1/3", 0.25], ["Cl", "12i", -0.005, 0.3638, 0.6472]], "relaxed_in": "r²SCAN+rVV10", "starting_structure": "a calculated one from the Alexandria database"}, "ground_state": {"method": "r²SCAN+rVV10", "program": "dft", "energy_above_hull_meV_per_atom": 18, "magnetic_order": "ferromagnetic", "kind_of_order_is_decided_in_this_method": false}, "notes_on_the_results": {"notes": ["The conductivity isn't settled, since in 1 of the first 2 pairs of displaced supercells the electrons settled with other magnetic moments than the crystal's at rest.", "The remaining notes are on the crystal's structure and ground state.", "The magnetic order is undecided, since the lowest states are too close to rank with confidence."]}, "run_times": {"this_calculation": ["Drawing of randomly displaced supercells: 1 s on 4 vCPUs (Intel Xeon).", "r²SCAN+rVV10 single point, 4 runs (spin-polarised): from 10 min (54 atoms, 6 k-points) to 52 min (90 atoms, 2 k-points) on 16 vCPUs (Intel Xeon), summing to 2.0 h.", "Together these used 32 vCPU-hours."]}}